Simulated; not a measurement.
{"formula": "HfCoPdZn", "space_group": "F-43m", "property": "orbital make-up of the electronic states", "method": {"name": "r²SCAN, with Löwdin's projections of the states", "program": "our DFT code", "known_error": "In our tests on 61 crystals, our DFT code and VASP agreed within 0.05 eV on a centre and 1 point on a share nine times in ten, but another choice of orbitals often changes a share by 10 to 60% of itself, and typically moves a centre by 0.1 eV, or by 0.3 for an early metal's d and 0.7 for a metal's p."}, "notes": ["Our DFT code projects the states on free atoms' orbitals, made orthogonal by Löwdin's method, and our own script averages over energy, so counts and shares are approximate.", "A shell's centre is the mean energy of the middle 80% of its filled states, over all its element's atoms, and its marks are the means around their 10% and 90% points. Its count includes its share of the bonds, so a formally empty shell has one too.", "In our tests against measurement (in arXiv:1505.05245 and arXiv:2007.11150), r²SCAN put the d states of Zn and Cd 1.6 to 3.2 eV too high.", "Energies are from the Fermi level, and states are counted down to −12 eV, or −17 for Hf 5d and Zn 3d. A shell may have gaps between its marks, so its centre is a mean and needn't be a level. Weight in a distant band can pull a mark far out, and the centre too.", "Densities of states are of both spins, and are converged to about 5%, except beside narrow peaks and in dips. Those at the Fermi level are averaged over about 0.1 eV, so beside a steep edge they take in its tail.", "The rest of the states lies in shells that aren't named, such as most elements' outer s, or in no orbital, as between the atoms. Most metals' empty p shells aren't projected on, so their neighbours' counts and shares take in part of that weight.", "These states are calculated without spin–orbit coupling, which would split Hf 5d.", "The remaining notes are on the crystal's structure and ground state.", "r²SCAN puts the magnetic metals Cr, Fe and Co too low in energy beside many of their compounds, so one that has been made can seem unstable, most of all where that element is among its competing phases.", "r²SCAN can give a metal moments that are too large, or that the real one lacks, and can choose the wrong order."], "caution": "The crystal's structure or ground state is in some doubt; see the notes after the results.", "structure": {"cell": {"a": 6.209}, "sites": [["Hf", "4a", 0, 0, 0], ["Co", "4c", 0.25, 0.25, 0.25], ["Pd", "4d", 0.75, 0.75, 0.75], ["Zn", "4b", 0.5, 0.5, 0.5]], "relaxed_in": "r²SCAN", "starting_structure": "a calculated one from the Alexandria database"}, "values": {"filled_shells": {"Hf 5d": {"electrons_per_atom": 3.3, "centre_eV": -2.68, "lower_mark_eV": -5.8, "upper_mark_eV": -0.5}, "Co 3d": {"electrons_per_atom": 7.8, "centre_eV": -2.12, "lower_mark_eV": -3.7, "upper_mark_eV": -1.0}, "Pd 4d": {"electrons_per_atom": 9.2, "centre_eV": -4.03, "lower_mark_eV": -5.4, "upper_mark_eV": -2.5}, "Zn 3d": {"electrons_per_atom": 9.9, "centre_eV": -7.18, "lower_mark_eV": -7.3, "upper_mark_eV": -6.7}}, "states_at_the_fermi_level_per_eV_per_atom": 0.33, "mean_states_per_eV_per_atom_in_ranges_from_the_fermi_level": {"−1.5 to 0 eV": 0.78, "−0.3 to 0 eV": 0.35, "0 to 0.3 eV": 0.35, "0 to 1.5 eV": 0.47}, "shares_at_the_fermi_level_percent": {"Hf 5d": 45, "Co 3d": 18, "Pd 4d": 11, "Zn 3d": 1, "the rest": 25}, "states_at_the_fermi_level_per_eV_per_atom_of_its_element": {"Hf 5d": 0.61, "Co 3d": 0.24, "Pd 4d": 0.14, "Zn 3d": 0.01}}, "ground_state": {"method": "r²SCAN", "program": "our DFT code", "energy_above_hull_meV_per_atom": 47, "magnetic_order": "antiferromagnetic"}, "notes_on_the_results": {"notes": ["Within 1.5 eV of the Fermi level the density of states, per eV and atom and averaged over about 0.1 eV, is highest (1.85) at the lower end of that range. Within 1.5 eV of the Fermi level it is lowest (0.33) at −0.05 eV.", "The remaining notes are on the crystal's structure and ground state.", "The crystal's relaxation moved far from the starting structure.", "The crystal's relaxation began in space group I-4m2 with 4 atoms in the primitive cell, and ended within 0.03 Å of the higher symmetry of space group F-43m."]}, "run_times": {"this_property": ["Our DFT code, r²SCAN single point with density of states (8 atoms, 384 k-points, 2,475-point k-mesh for the density of states, spin-polarised): 41 s on 16 vCPUs (AMD EPYC)."]}}